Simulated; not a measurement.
{"formula": "Ba2CoCuN", "space_group": "P4/mmm", "property": "Bader charges", "method": {"name": "r²SCAN, with Bader's analysis of the density", "program": "our DFT code", "known_error": "In our tests on over 100 crystals, our DFT code's and VASP's mean charges of an element differed by 0.01 e in the median, and by about 0.3 e at most, in perchlorates, where our DFT code's match a calculation with all the electrons."}, "notes": ["A Bader charge is not an oxidation state: in a salt it's usually smaller, and in an alloy it also counts how the atoms share the space.", "Our own script averages the atoms' charges, and gives any maximum of the density on a bond between two like atoms of a non-metal or metalloid to those atoms.", "Electrons between the atoms, as in an electride, count as an atom's unless the density has a maximum there.", "The remaining notes are on the crystal's structure and ground state.", "r²SCAN can give a metal moments that are too large, or that the real one lacks, and can choose the wrong order.", "r²SCAN puts the magnetic metals Cr, Fe and Co too low in energy beside many of their compounds, so this crystal's energy above the hull may be too high."], "structure": {"cell": {"a": 5.723, "c": 3.559}, "sites": [["Ba", "2e", 0, 0.5, 0.5], ["Co", "1a", 0, 0, 0], ["Cu", "1c", 0.5, 0.5, 0], ["N", "1b", 0, 0, 0.5]], "relaxed_in": "r²SCAN", "starting_structure": "a calculated one from the Alexandria database"}, "values": {"mean_charges_e": {"Ba": 1.15, "Co": 0.12, "Cu": -0.92, "N": -1.5}, "mean_basin_volumes_Å3": {"Ba": 26.7, "Co": 19.5, "Cu": 29.3, "N": 14.3}}, "ground_state": {"method": "r²SCAN", "program": "our DFT code", "energy_above_hull_meV_per_atom": 83, "magnetic_order": "antiferromagnetic"}, "run_times": {"this_property": ["Our DFT code, r²SCAN single point with Bader charges (10 atoms, 360 k-points, spin-polarised): 51 s on 4 vCPUs (AMD EPYC)."]}}